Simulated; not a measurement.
{"material": "amorphous SiO₂/largely crystalline HfO₂ with an oxide layer of 75% Mg and 25% Zr", "family": "dipole layers between amorphous silica and largely crystalline hafnia", "design": {"dopant": "Zr", "codopant": "Mg", "share": 75}, "added_cations_1e14_per_cm2": {"Mg": 5.44, "Zr": 1.81}, "method": "Learned potentials made this structure. NEP89 quenched the two films, and PET-MAD relaxed them, and then, with every mass set to 25 u, melted the middle of the stack at 5000 K, held it at 3200 K for 4.5 ps, cooled it to 1400 K in 9 ps and then to 100 K, and relaxed it. r²SCAN at 500 eV (PAW, Γ point, dipole correction) then relaxed it for up to 12 steps, towards 0.12 eV/Å. Atoms tagged 0 stayed where the potentials put them, and those tagged 2 moved as one body. The undoped stacks' and crystalline oxides' values were calculated beforehand in the DFT code, with the same PAW files. A threshold shift is the vacuum step of a blank, which is the same stack with a layer of HfO₂, less this stack's.", "check_against_measurements": "This method missed its check: for six elements, differences between mean shifts were 0.32 V off, where 0.25 was allowed and predicting no change gives 0.44. That supports a large change's direction, and not its size. The other quantities are unchecked. No measured shift was compared for Zr.", "limits": "There is no silicon channel, gate metal or fixed charge, and the layer was put at the interface by hand. The potentials have no explicit long-range electrostatics. PET-MAD's energies favour large dipoles more than r²SCAN's do, so it probably exaggerates differences between layers. The slab's free faces can set its gap. The melt's height is fixed by an assumed volume for each oxide, which the added thickness mostly repeats.", "note": "This is one small glass. Its step scatters from glass to glass by 0.6 to 1.2 V, depending on the layer, so only the mean of many is a prediction. A state's shares are as the DFT code divides it among the atoms, and another division would give other shares.", "zero_of_the_shifts": "The blank only adds HfO₂ to HfO₂, which should shift nothing, yet its vacuum step lies 0.26 ± 0.05 V from that of the stack with no layer, for an unknown cause. So the zero of these shifts is unsure by about that much, and those from the blank were mostly more negative than the measured ones. This layer's mean shift is negative from the blank and positive from the stack with no layer, so the calculation doesn't show which way it moves a threshold.", "threshold_shift_of_all_cells_V": {"mean": -0.155, "standard_error": 0.074, "cells": 128, "mean_from_the_stack_with_no_layer": 0.11}, "r2SCAN": {"vacuum_step_hafnia_less_silica_eV": -0.887, "slab_gap_eV": 4.149, "highest_filled_state_shares": {"O": 0.95, "Si": 0.0, "Hf": 0.05, "Mg": 0.0, "Zr": 0.0}, "lowest_empty_state_shares": {"O": 0.4, "Si": 0.01, "Hf": 0.58, "Mg": 0.01, "Zr": 0.0}, "threshold_shift_V": -1.112, "largest_force_left_eV_per_angstrom": 0.063, "dopants": {"Mg": {"effective_coordination_number": 4.13, "oxygen_bond_angstrom": 2.047, "share_of_its_oxygens_on_Si": 0.39, "share_of_its_oxygens_on_Hf": 0.57}, "Zr": {"effective_coordination_number": 4.65, "oxygen_bond_angstrom": 2.048, "share_of_its_oxygens_on_Si": 0.64, "share_of_its_oxygens_on_Hf": 0.27}}, "Si_O_Si_bridges": 42, "oxygens_on_one_Si": 12, "O_O_bonds": 0}, "HSE06_on_that_structure": {"vacuum_step_hafnia_less_silica_eV": -1.006, "slab_gap_eV": 5.266}, "structure_from_the_learned_potentials": {"cell_angstrom": [10.5, 10.5, 28.0], "elements": "O O O O Si O O Si O O O Si O O Si O O Si O O O O O O O O O O Si O Si O Si O O Si O Si O O O O Si O Si O O Si O O Si Si Si O O Si O O O O O Si Si O Si Si O Si Si Si O O O O O O O O O O O Hf Hf O Hf Hf O O O O O O O O O O O O O Hf O Hf O Hf O O O Hf O O O O Hf O O O O O Hf O Hf O Hf Hf Hf Hf Hf Hf Hf Hf O O O Hf Hf O O Hf O O O Hf O Hf O O Mg O Mg O Mg O O Mg Zr Zr O O O O Mg Mg", "tags": "101111010100111100110011010010011000100010010101010101110000000101001001112111112221212111222121222222121211122211112212112111112122122222221112111111111111111111", "positions_angstrom": [[1.028, 1.727, 9.972], [8.316, 8.392, 5.348], [5.818, 3.701, 11.188], [9.834, 0.219, 11.419], [0.485, 1.429, 11.489], [0.944, 4.955, 12.166], [6.318, 6.711, 5.17], [6.042, 2.058, 11.138], [1.421, 1.264, 5.424], [7.574, 1.467, 10.811], [6.534, 1.057, 5.849], [5.37, 5.598, 5.861], [3.537, 9.99, 9.962], [4.123, 5.226, 9.714], [6.339, 8.653, 11.692], [10.229, 2.689, 12.14], [9.181, 1.003, 5.49], [1.27, 0.757, 8.721], [5.136, 8.659, 12.743], [4.33, 3.622, 14.572], [0.269, 9.429, 5.624], [5.67, 9.144, 5.656], [7.137, 7.24, 11.504], [3.19, 7.564, 8.789], [2.613, 5.385, 7.465], [4.286, 5.633, 12.457], [7.86, 4.992, 8.026], [8.038, 2.604, 7.206], [4.34, 4.498, 11.209], [3.978, 0.631, 5.624], [2.709, 4.539, 6.08], [8.995, 6.363, 9.757], [2.534, 8.744, 9.718], [3.137, 3.019, 6.378], [5.168, 0.045, 7.922], [8.206, 8.943, 8.249], [1.245, 9.648, 9.232], [0.126, 0.5, 6.007], [1.202, 4.577, 5.488], [2.591, 0.856, 7.794], [1.631, 0.622, 12.303], [9.595, 8.329, 7.67], [6.825, 8.054, 5.931], [2.22, 8.155, 11.195], [2.78, 1.459, 6.293], [5.178, 1.52, 9.879], [8.992, 4.563, 5.686], [8.684, 6.683, 11.326], [10.44, 6.802, 5.696], [5.428, 1.352, 12.427], [10.389, 5.257, 6.169], [8.263, 10.495, 10.993], [3.793, 6.082, 8.305], [8.395, 9.344, 9.825], [9.772, 3.947, 10.021], [4.297, 2.297, 15.539], [3.939, 5.173, 5.193], [8.042, 10.459, 7.683], [7.034, 8.044, 7.56], [0.086, 0.824, 7.62], [4.993, 6.322, 7.262], [9.786, 8.22, 6.055], [7.77, 4.099, 6.676], [5.911, 9.342, 10.245], [9.235, 4.966, 8.895], [4.982, 10.464, 9.497], [6.305, 4.276, 6.018], [5.329, 0.082, 6.299], [10.1, 4.246, 11.626], [7.97, 1.132, 6.571], [10.423, 5.112, 7.803], [9.76, 7.757, 11.874], [7.255, 4.251, 17.515], [9.696, 3.559, 19.241], [5.741, 7.002, 22.776], [9.886, 4.48, 16.742], [4.67, 3.246, 19.085], [7.653, 1.571, 18.132], [7.13, 9.272, 15.239], [10.115, 9.529, 14.088], [8.503, 1.75, 21.014], [1.783, 8.747, 22.402], [4.37, 10.498, 21.303], [2.027, 4.444, 18.336], [9.617, 3.5, 21.303], [5.757, 5.264, 18.479], [5.782, 5.245, 20.82], [4.049, 7.966, 16.661], [4.61, 5.203, 17.026], [1.826, 8.155, 13.759], [8.183, 6.996, 22.828], [2.931, 10.498, 22.827], [3.254, 5.248, 21.015], [9.491, 1.587, 16.39], [0.49, 7.0, 22.774], [2.125, 9.169, 18.373], [5.741, 3.498, 22.778], [0.533, 8.746, 20.817], [2.931, 3.498, 22.83], [1.783, 5.248, 22.402], [8.182, 10.497, 22.827], [7.035, 8.747, 22.404], [4.219, 0.97, 14.634], [1.783, 1.746, 22.402], [2.041, 5.892, 15.043], [0.531, 5.248, 20.816], [9.748, 10.319, 19.183], [4.038, 8.833, 18.517], [4.502, 6.977, 19.184], [3.254, 1.749, 21.014], [8.505, 8.747, 21.013], [8.503, 5.249, 21.012], [7.623, 2.587, 16.161], [6.441, 6.51, 15.005], [1.104, 6.886, 17.315], [10.09, 9.04, 16.679], [8.182, 3.499, 22.83], [5.781, 1.74, 20.82], [0.649, 7.524, 15.389], [0.531, 1.739, 20.818], [2.714, 2.624, 18.568], [4.061, 0.352, 19.208], [7.034, 1.746, 22.404], [8.889, 10.205, 15.409], [0.296, 8.635, 18.555], [0.176, 5.206, 18.469], [9.665, 1.677, 18.552], [5.733, 1.232, 18.462], [4.368, 3.499, 21.306], [6.018, 7.997, 16.278], [2.931, 6.998, 22.828], [5.782, 8.746, 20.82], [9.824, 6.933, 19.167], [9.62, 10.499, 21.301], [7.034, 5.248, 22.405], [3.254, 8.748, 21.013], [0.491, 3.5, 22.772], [4.369, 7.0, 21.304], [5.741, 10.499, 22.776], [0.49, 10.498, 22.774], [7.022, 6.815, 17.538], [8.057, 5.622, 16.066], [7.594, 1.191, 14.727], [9.62, 6.999, 21.301], [1.587, 2.949, 14.405], [5.756, 9.779, 17.725], [6.043, 0.178, 13.913], [3.282, 3.399, 11.819], [3.439, 1.566, 12.843], [5.639, 2.09, 16.549], [3.483, 7.593, 12.671], [3.176, 2.383, 16.708], [8.849, 5.219, 12.081], [5.739, 4.936, 14.081], [0.657, 9.044, 12.406], [2.339, 4.477, 13.594], [1.009, 1.874, 17.885], [9.461, 6.696, 15.117], [7.46, 9.767, 12.232], [7.468, 4.1, 14.869], [0.644, 2.832, 16.086], [2.955, 6.106, 16.856]]}, "structure_after_r2SCAN": {"cell_angstrom": [10.5, 10.5, 28.0], "elements": "O O O O Si O O Si O O O Si O O Si O O Si O O O O O O O O O O Si O Si O Si O O Si O Si O O O O Si O Si O O Si O O Si Si Si O O Si O O O O O Si Si O Si Si O Si Si Si O O O O O O O O O O O Hf Hf O Hf Hf O O O O O O O O O O O O O Hf O Hf O Hf O O O Hf O O O O Hf O O O O O Hf O Hf O Hf Hf Hf Hf Hf Hf Hf Hf O O O Hf Hf O O Hf O O O Hf O Hf O O Mg O Mg O Mg O O Mg Zr Zr O O O O Mg Mg", "tags": "101111010100111100110011010010011000100010010101010101110000000101001001112111112221212111222121222222121211122211112212112111112122122222221112111111111111111111", "positions_angstrom": [[1.018, 1.754, 9.943], [8.316, 8.392, 5.348], [5.878, 3.691, 11.144], [9.858, 0.199, 11.36], [0.482, 1.42, 11.455], [0.975, 4.886, 11.994], [6.318, 6.711, 5.17], [6.105, 2.049, 11.078], [1.421, 1.264, 5.424], [7.63, 1.457, 10.757], [6.534, 1.057, 5.849], [5.37, 5.598, 5.861], [3.56, 10.017, 9.974], [4.163, 5.216, 9.664], [6.373, 8.606, 11.627], [10.187, 2.653, 12.114], [9.181, 1.003, 5.49], [1.27, 0.757, 8.721], [5.171, 8.61, 12.683], [4.322, 3.397, 14.301], [0.269, 9.429, 5.624], [5.67, 9.144, 5.656], [7.179, 7.208, 11.448], [3.229, 7.588, 8.741], [2.613, 5.385, 7.465], [4.283, 5.543, 12.38], [7.86, 4.992, 8.026], [8.038, 2.604, 7.206], [4.378, 4.443, 11.117], [3.978, 0.631, 5.624], [2.709, 4.539, 6.08], [9.031, 6.355, 9.74], [2.586, 8.749, 9.694], [3.137, 3.019, 6.378], [5.168, 0.045, 7.922], [8.206, 8.943, 8.249], [1.272, 9.652, 9.256], [0.126, 0.5, 6.007], [1.202, 4.577, 5.488], [2.591, 0.856, 7.794], [1.656, 0.6, 12.206], [9.595, 8.329, 7.67], [6.825, 8.054, 5.931], [2.307, 8.093, 11.139], [2.78, 1.459, 6.293], [5.241, 1.522, 9.819], [8.992, 4.563, 5.686], [8.726, 6.662, 11.306], [10.44, 6.802, 5.696], [5.472, 1.307, 12.327], [10.389, 5.257, 6.169], [8.289, 10.482, 10.961], [3.793, 6.082, 8.305], [8.409, 9.324, 9.811], [9.706, 3.888, 9.985], [4.304, 2.099, 15.299], [3.939, 5.173, 5.193], [8.042, 10.459, 7.683], [7.034, 8.044, 7.56], [0.086, 0.824, 7.62], [4.993, 6.322, 7.262], [9.786, 8.22, 6.055], [7.77, 4.099, 6.676], [5.922, 9.296, 10.19], [9.235, 4.966, 8.895], [5.01, 10.459, 9.49], [6.305, 4.276, 6.018], [5.329, 0.082, 6.299], [10.087, 4.201, 11.566], [7.97, 1.132, 6.571], [10.423, 5.112, 7.803], [9.818, 7.729, 11.802], [7.266, 4.107, 17.216], [9.682, 3.37, 18.917], [5.72, 6.796, 22.441], [9.882, 4.306, 16.426], [4.662, 3.057, 18.756], [7.649, 1.392, 17.839], [7.154, 9.12, 15.007], [10.156, 9.477, 13.901], [8.482, 1.545, 20.678], [1.762, 8.542, 22.067], [4.349, 10.293, 20.968], [2.02, 4.227, 18.026], [9.596, 3.295, 20.968], [5.742, 5.078, 18.15], [5.761, 5.04, 20.485], [4.039, 7.799, 16.339], [4.641, 5.025, 16.659], [1.871, 8.141, 13.653], [8.162, 6.791, 22.493], [2.91, 10.293, 22.491], [3.234, 5.043, 20.679], [9.496, 1.426, 16.125], [0.469, 6.795, 22.439], [2.105, 8.995, 18.056], [5.72, 3.292, 22.442], [0.512, 8.541, 20.482], [2.91, 3.292, 22.495], [1.762, 5.042, 22.067], [8.161, 10.292, 22.491], [7.014, 8.542, 22.068], [4.195, 0.753, 14.431], [1.763, 1.54, 22.067], [2.092, 5.8, 14.785], [0.511, 5.043, 20.481], [9.723, 10.117, 18.873], [4.016, 8.66, 18.183], [4.451, 6.775, 18.834], [3.233, 1.544, 20.678], [8.484, 8.542, 20.678], [8.482, 5.044, 20.677], [7.646, 2.447, 15.883], [6.468, 6.373, 14.705], [1.116, 6.708, 17.068], [10.062, 8.852, 16.424], [8.161, 3.294, 22.494], [5.76, 1.535, 20.485], [0.658, 7.407, 15.175], [0.51, 1.534, 20.483], [2.695, 2.394, 18.301], [4.035, 0.178, 18.874], [7.013, 1.541, 22.069], [8.887, 10.074, 15.19], [0.281, 8.436, 18.277], [0.176, 5.012, 18.164], [9.666, 1.48, 18.266], [5.736, 1.06, 18.165], [4.348, 3.294, 20.971], [6.021, 7.838, 15.992], [2.91, 6.792, 22.492], [5.761, 8.54, 20.484], [9.79, 6.723, 18.844], [9.599, 10.294, 20.966], [7.013, 5.042, 22.069], [3.233, 8.543, 20.678], [0.47, 3.295, 22.437], [4.348, 6.795, 20.968], [5.72, 10.294, 22.44], [0.469, 10.293, 22.439], [7.024, 6.662, 17.24], [8.065, 5.485, 15.766], [7.601, 1.049, 14.475], [9.599, 6.793, 20.966], [1.603, 2.824, 14.18], [5.75, 9.6, 17.415], [6.03, 0.027, 13.746], [3.317, 3.315, 11.625], [3.479, 1.49, 12.675], [5.664, 1.941, 16.262], [3.527, 7.51, 12.66], [3.193, 2.175, 16.461], [8.875, 5.199, 12.057], [5.722, 4.761, 13.9], [0.737, 9.026, 12.27], [2.369, 4.359, 13.404], [1.003, 1.673, 17.589], [9.491, 6.559, 14.846], [7.472, 9.737, 12.171], [7.472, 3.952, 14.586], [0.633, 2.66, 15.825], [2.975, 5.941, 16.612]]}, "run_times": ["melt and quench of 2 cells with the learned potential PET-MAD, 64 runs (162 atoms): 2,016 to 4,498 s each on 4 vCPUs (AMD EPYC, Intel Xeon).", "r²SCAN relaxation, 128 runs (162 atoms): 100 to 1,011 s each on 16 vCPUs (AMD EPYC, Intel Xeon).", "HSE06 single point, 4 runs (162 atoms): 415 to 846 s each on 16 vCPUs (AMD EPYC, Intel Xeon)."]}